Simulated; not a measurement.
{"formula": "Na2SrGeS4", "space_group": "R3c", "property": "relaxed structure and ground state", "method": {"name": "revPBE", "program": "dft", "in_general": "The crystal is relaxed with density functional theory in a plane-wave PAW code, using revPBE, a GGA functional, with spin. DFT starts from a learned potential's guess (PET-MAD or PET-OMat) where that lies near the starting structure, and from the starting structure too where the guess goes far. A few collinear magnetic orders are tried wherever a moment survives, and the relaxation keeps the starting symmetry unless such an order lowers it. All this is at 0 K, for perfectly ordered crystals, without zero-point energy, spin–orbit coupling, a Hubbard U or long-range dispersion forces."}, "values": {"volume_Å3_per_atom": 25.21, "density_g_per_cm3": 2.75, "formation_energy_eV_per_atom": -1.149, "band_gap_eV": 2.6, "least_direct_gap_eV": 2.6, "magnetic_order": "none"}, "structure": {"cell": {"a": 24.293, "c": 7.103}, "sites": [["Na", "18b", 0.0075, 0.4648, 0], ["Na", "18b", 0.0691, 0.358, 0.8021], ["Sr", "18b", 0.1447, 0.0119, 0.2676], ["Ge", "18b", 0, 0.1909, 0.771], ["S", "18b", 0.0014, 0.2513, 0.5263], ["S", "18b", 0.0092, 0.1079, 0.6741], ["S", "18b", 0.072, 0.2533, 0.9852], ["S", "18b", 0.1861, 0.4277, 0.6017]], "relaxed_in": "revPBE", "starting_structure": "a measured one from the Crystallography Open Database", "before_relaxation": {"space_group": "R3c", "cell": {"a": 23.543, "c": 6.946}, "sites": [["Na", "18b", 0.0043, 0.465, 0], ["Na", "18b", 0.0636, 0.3544, 0.8247], ["Sr", "18b", 0.1475, 0.0087, 0.2852], ["Ge", "18b", 0.0008, 0.1892, 0.7867], ["S", "18b", 0.0023, 0.2504, 0.5418], ["S", "18b", 0.0067, 0.1022, 0.6912], ["S", "18b", 0.0779, 0.2486, 0.9951], ["S", "18b", 0.1849, 0.4273, 0.6203]]}}, "measured": ["Measured at an unlisted temperature: a = 23.543 Å and c = 6.946 Å (Wu et al., Chemical Science, 2019; COD 1550650). The relaxed volume is 8.9% larger. In the measured cell, the relaxed fractional coordinates put every atom within 0.22 Å of its measured place. One Na atom's 2 nearest Na in the measured crystal lie at a mean of 3.26 Å, and in the relaxed one the same atoms lie at a mean of 3.48 Å. Either the calculation or the measurement may be at fault, since published coordinates are often much less sure than the cell."], "notes_on_the_results": {"notes": ["Relaxed Na₂SrGeS₄: space group R3c, 48 atoms in the primitive cell, 25.21 Å³ per atom, 2.75 g/cm³", "Neighbours: Na1 has 6 S at 2.88 to 3.15 Å [NaS₆ octahedron, angles 76 to 99°]. Na2 has 6 S at 2.86 to 3.46 Å. Sr has 7 S at 3.05 to 3.29 Å. Ge has 4 S (1 at 2.24, 2 at 2.25 and 1 at 2.26 Å) [GeS₄ tetrahedron, angles 103 to 115°]. S1 has 1 Ge at 2.26 Å, 5 Na (4 at 2.94 to 3.06 and 1 at 3.46 Å) and 1 Sr at 3.29 Å. S2 has 1 Ge at 2.25 Å and 3 Sr (1 at 3.05, 1 at 3.11 and 1 at 3.12 Å). S3 has 1 Ge at 2.24 Å, 4 Na at 2.89 to 3.15 Å and 1 Sr at 3.28 Å. S4 has 1 Ge at 2.25 Å, 3 Na (1 at 2.86, 1 at 2.88 and 1 at 3.15 Å) and 2 Sr at 3.15 and 3.19 Å. The shortest Na–Na distance is 3.48 Å, Na–Ge 3.52 Å, Sr–Ge 3.76 Å and Na–Sr 3.77 Å.", "DFT ends in this structure both from the starting structure and from a learned potential's guess.", "Formation energy: −1.149 eV per atom, from bcc Na (space group Im-3m), fcc Sr (space group Fm-3m, ferromagnetic in revPBE, unlike the real metal), Ge (space group Fd-3m) and orthorhombic S₈ (space group Fddd).", "Magnetism: no moments survive from a start with parallel spins.", "Band gap (revPBE): 2.60 eV, direct, at Γ."]}, "run_times": {"this_calculation": ["The learned potential PET-MAD, first guess at the structure, which DFT may not use (48 atoms): 16 s on 4 vCPUs (Intel Xeon).", "revPBE single point, 2 runs (48 atoms, 8 k-points, spin-polarised): 1.9 min each on 4 vCPUs (Intel Xeon).", "revPBE single point (48 atoms, 54 k-points): 44 s on 16 vCPUs (AMD EPYC).", "revPBE relaxation, 2 runs (48 atoms, 6 steps): 27 s (7 k-points) and 51 s (8 k-points) on 16 vCPUs.", "revPBE single point with band energies (48 atoms, 8 k-points, bands at 26 k-points): 90 s on 16 vCPUs (Intel Xeon).", "revPBE single point with band energies (48 atoms, 8 k-points, bands at 3 k-points): 58 s on 4 vCPUs (Intel Xeon).", "Together these used 76 vCPU-minutes."]}}